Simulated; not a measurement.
{"formula": "BaSiTeO6", "space_group": "P312", "property": "second-order optical susceptibility", "method": {"name": "r²SCAN perturbation theory to third order, for the electrons at low frequency with the ions held", "program": "The DFT code, with our own scripts for the figures over directions", "known_error": "In our tests on 17 crystals with gaps over 1.5 eV in r²SCAN, a main entry was typically 15% from the one measured with infrared light and at worst 3 times it, in NaNO₂, and small entries were far rougher."}, "notes": ["The response has local fields but no excitons, and keeps r²SCAN's own gap, which is about 4.2 eV on its k-mesh, though a mesh can miss the band edges.", "d is half of χ⁽²⁾, in Voigt's notation with x along a and z along c. Symmetry, and Kleinman's at low frequency, gives the entries that aren't listed, and all change sign in the inverted crystal.", "A powder's d is Kurtz and Perry's root mean square over orientations, which ignores phase matching. The largest d is a size, without its sign.", "Miller's ratio is the powder's d over the cube of the mean linear susceptibility.", "A direction in square brackets is a lattice vector's.", "The values leave out spin–orbit coupling.", "The remaining notes are on the crystal's structure and ground state.", "The gap in r²SCAN is typically 20 to 30% too narrow, by our tests."], "values": {"powder_d_pm_per_V": 1.98, "largest_d_with_pump_and_harmonic_polarised_alike_pm_per_V": 2.87, "light_polarised_for_that_d": "along [1 −1 0]", "d_pm_per_V": {"d22": -2.87}, "refractive_indices_for_light_polarised": {"across c": 1.812, "along c": 1.717}, "miller_ratio_pm_per_V": 0.193}, "structure": {"cell": {"a": 4.98, "c": 5.849}, "sites": [["Ba", "1a", 0, 0, 0], ["Si", "1d", "1/3", "2/3", 0.5], ["Te", "1f", "2/3", "1/3", 0.5], ["O", "6l", 0.0185, 0.3964, 0.6794]], "relaxed_in": "r²SCAN", "starting_structure": "a calculated one, made by putting other elements into a structure from the Materials Project or the Crystallography Open Database and relaxing it with the learned potential PET-OMat"}, "ground_state": {"method": "r²SCAN", "program": "dft", "energy_above_hull_meV_per_atom": 18, "magnetic_order": "none"}, "run_times": {"this_property": ["r²SCAN DFPT Raman tensors and χ⁽²⁾ with their ground state (9 atoms, 48 k-points, 4×4×4 k-mesh for the density and further k-points of its own for the field's response): 24 s on 16 vCPUs (Intel Xeon 6975P-C)."]}}